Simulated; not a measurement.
{"formula": "Sr3Rh7Cu2", "space_group": "R-3m", "property": "phonon-limited electrical resistivity", "method": {"name": "An attempt at harmonic phonons and their coupling to the electrons by linear response in r²SCAN, without spin–orbit coupling, and then at the Boltzmann equation, whose result our own script scales to the converged plasma energy", "program": "dft", "known_error": "In our tests it gave 0.35 to 1.6 times the measured resistivities of 37 compounds, and typically 0.85 times."}, "notes": ["Spin fluctuations are left out, and if they are strong here they would add to the resistivity."], "caution": "Some of these results are doubtful; see the notes after them.", "values": {"resistivity_300K_microohm_cm": null}, "structure": {"cell": {"a": 5.363, "c": 25.723}, "sites": [["Sr", "3a", 0, 0, 0], ["Sr", "6c", 0, 0, 0.1401], ["Rh", "3b", 0, 0, 0.5], ["Rh", "18h", 0.1658, 0.8342, 0.2536], ["Cu", "6c", 0, 0, 0.3338]], "relaxed_in": "r²SCAN", "starting_structure": "a calculated one from the Alexandria database"}, "ground_state": {"method": "r²SCAN", "program": "dft", "energy_above_hull_meV_per_atom": 9, "magnetic_order": "antiferromagnetic", "kind_of_order_is_decided_in_this_method": false}, "notes_on_the_results": {"notes": ["No value is given. The ground state has moments, which a run in PBEsol didn't keep, and this calculation is of the crystal without them.", "The run's numbers follow all the same. They may be far off.", "The DFT code relaxed the crystal again in r²SCAN, where its volume is 0.2% smaller. Linear response gave its harmonic phonons and their coupling to the electrons, on a mesh that stands for a supercell 15 Å wide. The electrons' smearing of 0.4 eV, with which the phonons were calculated, can hide a weak charge-density wave. For the sums over the Fermi surface, the phonons and their coupling were interpolated onto a much denser mesh.", "By the Boltzmann equation, phonons give a perfect crystal 69.3 μΩ cm at 300 K, as the inverse of its mean conductivity. It is 56.2 in the plane of a and b, and 130 along c.", "Carriers, in r²SCAN: a plasma energy of 3.48 eV, 1.00 states per eV per atom at the Fermi level, and a root mean square speed of 0.29 × 10⁶ m/s. The plasma energy is a root mean square over directions. It is 3.92 in the plane of a and b, and 2.37 along c.", "Scattering: λ = 0.65, and λ_tr = 0.72 with each collision counted by how much it turns the current. Half of λ_tr comes from phonons under 12.2 meV. The lifetime, by Drude's formula, is 5.84 fs.", "In μΩ cm, the resistivity is 1207 λ_tr over the square of the plasma energy in eV, times 0.98 for how fully 300 K excites the phonons, and times 0.99 for the rest: the current favours the states that scatter least, and the bands change within kT of the Fermi level. With only the temperature and the phonons' excitation changed, as in Ziman's formula, it rises by 0.349% per K at 300 K, and falls to 13.1 μΩ cm at 77 K, where that formula errs high. Half of the resistivity at 77 K comes from phonons under 11.4 meV.", "The mean free path, weighted by the current, is 2.08 nm. That is so short that a real crystal's resistivity would begin to saturate, below this value. A square wire 8 nm wide along a, the best of three directions at right angles, would have 66.4 μΩ cm, if its walls scatter every electron diffusely. Wires in other directions may differ: in our two tests on cubic metals, they gave up to 7% more in NiAl, and about twice as much in ReO₃.", "By Drude's formula, the resistivity is scaled from the plasma energy on the Fermi surface's mesh to the converged one. The mean free path isn't scaled, and its change with the mesh isn't given. With an eighth of the points on the mesh for the Fermi surface, the resistivity comes out 3% lower, and changes by up to 3% along single directions, and the wire's differs by 2%. The full mesh's density of states is within 3% of the converged one. The phonons' own mesh wasn't refined. At q = (0, 0, 1.5) and q = (0.5, 0, 0.5) in the reciprocal axes of the cell that is given, where a distortion would double the primitive cell, the phonons are merely interpolated, so an instability there could be missed.", "The remaining notes are on the crystal's structure and ground state.", "The magnetic order is undecided, since the lowest states are too close to rank with confidence. DFT often gives a metal weak moments that the real one lacks, so this one's may not be real.", "The ground state leaves out spin–orbit coupling, which is strong on Rh, and can change or remove the moments, and with them the order and any gap."]}, "run_times": {"this_property": ["r²SCAN single point, 2 runs (12 atoms): 13 s (49 k-points) and 48 s (500 k-points) on 4 vCPUs (Intel Xeon).", "r²SCAN relaxation (12 atoms, 196 k-points, 5 steps): 20 s on 16 vCPUs (Intel Xeon).", "r²SCAN DFPT electron–phonon coupling with its ground state, Boltzmann resistivity and Eliashberg equations (12 atoms, 128 k-points, 16-point q-mesh, 3,456-point fine k- and q-mesh): 36 min on 60 vCPUs (Intel Xeon).", "Together these used 36 vCPU-hours."]}}